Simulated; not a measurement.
{"formula": "CsK2IrO2", "space_group": "Pnnm", "property": "relaxed structure and formation energy", "method": {"name": "r²SCAN+rVV10", "program": "dft"}, "notes": ["A learned potential took the relaxation's first steps, and DFT finished it. No distortion of lower symmetry was looked for, except any that an order of spins or orbitals brings, so the crystal may be unstable against one.", "The values with spin–orbit coupling rest on a further run, with no atom moved and the spins started along c. All the others leave it out.", "The hull is built from a list of measured and predicted phases of these elements, in the same method. Most of those were relaxed by a learned potential and then loosely by DFT, which in a few left the potential's cell as it was.", "In our tests the cohesive energies of 22 transition metals missed by 0.4 eV per atom on average, and a compound carries its elements' errors in proportion.", "The formation energy is relative to bcc Cs, bcc K, fcc Ir and O₂ molecules.", "Our list of phases has no other structure of this formula, so none was compared.", "Its gap is called direct or indirect in the zone of the magnetic cell, which is twice as large as the crystal's primitive cell and folds its bands.", "Without a U, the gap in r²SCAN+rVV10 of a compound with moments on an open d shell can be several times too narrow.", "With spin–orbit coupling a gap in r²SCAN+rVV10 is usually too narrow, so it needn't be nearer the real one than the gap without.", "The magnetic orders were compared without spin–orbit coupling, which is strong on Ir, and can change which is lowest.", "r²SCAN+rVV10 can choose the wrong magnetic order, or give one to a crystal that really has none."], "structure": {"cell": {"a": 5.933, "b": 10.178, "c": 4.735}, "sites": [["Cs", "2a", 0, 0, 0], ["K", "4g", 0.4227, 0.2303, 0], ["Ir", "2c", 0, 0.5, 0], ["O", "4g", 0.2126, 0.6374, 0]], "relaxed_in": "r²SCAN+rVV10", "before_relaxation": {"source": "a calculated one from the Alexandria database", "space_group": "Pnnm", "cell": {"a": 6.074, "b": 10.814, "c": 4.781}, "sites": [["Cs", "2a", 0, 0, 0], ["K", "4g", 0.4531, 0.2191, 0], ["Ir", "2c", 0, 0.5, 0], ["O", "4g", 0.2054, 0.633, 0]]}}, "values": {"formation_energy_eV_per_atom": -1.065, "energy_above_hull_meV_per_atom": 70, "cohesive_energy_eV_per_atom": 3.72, "band_gap_eV": 1.7, "gap_is_direct": false, "least_direct_gap_eV": 1.73, "density_g_per_cm3": 5.06, "volume_Å3_per_atom": 23.83, "magnetic_order": "antiferromagnetic", "kind_of_order_is_decided_in_this_method": true, "net_moment_μB_per_formula_unit": 0.0, "formation_energy_with_spin_orbit_eV_per_atom": -1.059, "band_gap_with_spin_orbit_eV": 1.58, "dimensions_of_bonding": 3, "is_polar": false, "nearest_neighbours_Å": {"Ir–O": 1.88, "K–O": 2.55, "Cs–O": 3.24}, "neighbours": {"Cs": "6 O (4 at 3.24 and 2 at 3.90 Å), 6 K (2 at 3.43 and 4 at 3.65 Å) and 4 Ir at 3.80 Å [CsO₆ octahedron, uneven bonds, angles 76 to 104°]", "K": "3 O (1 at 2.55 and 2 at 2.67 Å) [KO₃ trigonal plane]", "Ir": "2 O at 1.88 Å (180° apart)", "O": "1 Ir at 1.88 Å, 3 K (1 at 2.55 and 2 at 2.67 Å) and 3 Cs (2 at 3.24 and 1 at 3.90 Å)"}, "shortest_distances_of_other_pairs_Å": {"K–Ir": 3.36, "K–K": 3.82}, "lowest_mixture_of_other_formulas": [{"formula": "K4IrO4", "space_group": "C2/m", "share_of_atoms": 0.375, "formation_energy_eV_per_atom": -1.421, "structure_is_from": "the Materials Project"}, {"formula": "Cs2O", "space_group": "R-3m", "share_of_atoms": 0.25, "formation_energy_eV_per_atom": -1.195, "structure_is_from": "the Materials Project"}, {"formula": "K2O", "space_group": "Fm-3m", "share_of_atoms": 0.25, "formation_energy_eV_per_atom": -1.214, "structure_is_from": "the Materials Project"}, {"formula": "Ir", "share_of_atoms": 0.125}], "energy_above_that_mixture_meV_per_atom": 70}, "notes_on_the_results": {"notes": ["The lowest orders that were compared lie within 1 meV per magnetic atom of each other, so in this method the crystal would order only below about 10 K, if at all, unless other pairs of spins couple more strongly."], "on_the_method": {"known_error": "On compounds with a large volume per atom in our tests, it missed measured formation enthalpies by 0.06 eV per atom and volumes by 1.7% on average. Its competing phases and elements may have used any of our builds. Put on one zero, their energies agreed within 0.13 meV per atom in nine of ten, but about one magnetic run in fifty ended in another state."}}, "run_times": {"relaxation_and_ground_state": ["The learned potential PET-MAD, first guess at the structure, which DFT may not use (12 atoms): 12 s on 4 vCPUs (Intel Xeon).", "r²SCAN+rVV10 single point, 9 runs: from 4 s (12 atoms, 24 k-points, light settings) to 13 s (24 atoms, 12 k-points, spin-polarised, light settings) on 4 vCPUs (AMD EPYC), summing to 71 s.", "r²SCAN+rVV10 single point, 5 runs (spin-polarised): from 8 s (24 atoms, 16 k-points, light settings) to 29 s (24 atoms, 72 k-points) on 16 vCPUs (Intel Xeon), summing to 91 s.", "r²SCAN+rVV10 relaxation (12 atoms, 36 k-points, spin-polarised, 7 steps): 8 s on 16 vCPUs (AMD EPYC).", "r²SCAN+rVV10 single point with band energies, 4 runs (24 atoms, spin-polarised): from 11 s (12 k-points, bands at 14 k-points) to 3.1 min (72 k-points, bands at 56 k-points) on 16 vCPUs, summing to 5.5 min.", "r²SCAN+rVV10+SOC single point with band energies, 2 runs (24 atoms, 12 k-points): 20 s (with a search for the band edges over many further k-points) and 24 s (bands at 14 k-points) on 16 vCPUs (AMD EPYC).", "Together these used 2.2 vCPU-hours."]}}